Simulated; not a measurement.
{"series": "Ions by the loss of iPrCp from Mo(iPrCp)Hₙ, in the gas", "what_changes": "the number of H ligands, n", "about": "These values are gathered from the members' own records, and the series may have further members that aren't given here. A pair of members is compared in the methods that have both. The methods disagree on it if two put it in opposite orders, each by more than any stated margin, and it's otherwise too close to tell if one is within that margin. Signs are counted likewise. A percentage is null where the mean size is within the margin. Agreement between methods doesn't show that they're right.", "quantities": [{"quantity": "the threshold at 0 K of dissociative attachment, with the electron on what is lost, in eV", "methods_and_checks": ["A threshold is the least energy that an electron has to bring for the parts at rest, with no barrier or resonance calculated, and a negative one means that the step gives out energy. Single points in PySCF, in a triple-zeta basis with diffuse functions (quadruple zeta for CCSD(T)), on ωB97X-D3(BJ) structures, with a shared spin–orbit shift and, unless the value is vertical, zero-point energy. A member may never have been made. Each ion has the lowest form that any start reached. Other isomers weren't searched for, and may lie lower. Thresholds of attachment aren't checked against measurements."], "members": [{"member": "e⁻ + Mo(iPrCp) → Mo + iPrCp⁻", "ωB97M-V": 0.57, "PBE0-D3(BJ)": 0.49, "r²SCAN-D4": 0.41, "B2GP-PLYP-D3(BJ)": 0.67}, {"member": "e⁻ + Mo(iPrCp)H → MoH + iPrCp⁻", "note": "The quintet of Mo(iPrCp)H lies too close to its triplet to be sure of its spin.", "ωB97M-V": 1.41, "PBE0-D3(BJ)": 1.29, "r²SCAN-D4": 1.14, "B2GP-PLYP-D3(BJ)": 1.61}, {"member": "e⁻ + Mo(iPrCp)H2 → MoH2 + iPrCp⁻", "ωB97M-V": 1.8, "PBE0-D3(BJ)": 1.72, "r²SCAN-D4": 1.59, "B2GP-PLYP-D3(BJ)": 1.91}], "agreement": {"margin": 0.05, "all methods": {"on_each_member's_sign": {"agree": 3, "disagree": 0}, "on_each_pair's_order": {"agree": 3, "disagree": 0}}, "PBE0-D3(BJ) against ωB97M-V": {"on_each_member's_sign": {"agree": 3, "disagree": 0}, "on_each_pair's_order": {"agree": 3, "disagree": 0}, "mean_difference": -0.0933, "mean_absolute_difference_as_percent_of_the_mean_size": 7.4, "mean_absolute_difference_in_changes_between_members_as_percent_of_their_mean_size": 3.3}, "r²SCAN-D4 against ωB97M-V": {"on_each_member's_sign": {"agree": 3, "disagree": 0}, "on_each_pair's_order": {"agree": 3, "disagree": 0}, "mean_difference": -0.213, "mean_absolute_difference_as_percent_of_the_mean_size": 16.9, "mean_absolute_difference_in_changes_between_members_as_percent_of_their_mean_size": 8.9}, "B2GP-PLYP-D3(BJ) against ωB97M-V": {"on_each_member's_sign": {"agree": 3, "disagree": 0}, "on_each_pair's_order": {"agree": 3, "disagree": 0}, "mean_difference": 0.137, "mean_absolute_difference_as_percent_of_the_mean_size": 10.8, "mean_absolute_difference_in_changes_between_members_as_percent_of_their_mean_size": 8.1}}}, {"quantity": "the threshold at 0 K of dissociative ionisation, in eV", "methods_and_checks": ["A threshold is the least energy that an electron has to bring for the parts at rest, with no barrier or resonance calculated, and a negative one means that the step gives out energy. Single points in PySCF, in a triple-zeta basis with diffuse functions (quadruple zeta for CCSD(T)), on ωB97X-D3(BJ) structures, with a shared spin–orbit shift and, unless the value is vertical, zero-point energy. A member may never have been made. Each ion has the lowest form that any start reached. Other isomers weren't searched for, and may lie lower. The check that follows covers only the members that are marked as within it. On 16 measured thresholds of dissociative ionisation (of halomethanes, three hydrides and three carbonyls), ωB97M-V is off by a mean of 0.25 eV (2.1%), which passes the limit of 3% that was set beforehand, as do its trends."], "members": [{"member": "e⁻ + Mo(iPrCp) → Mo⁺ + iPrCp + 2 e⁻", "ωB97M-V": 9.2, "PBE0-D3(BJ)": 9.33, "r²SCAN-D4": 9.5, "B2GP-PLYP-D3(BJ)": 9.41}, {"member": "e⁻ + Mo(iPrCp)H → MoH⁺ + iPrCp + 2 e⁻", "note": "The quintet of Mo(iPrCp)H lies too close to its triplet to be sure of its spin.", "ωB97M-V": 10.6, "PBE0-D3(BJ)": 10.65, "r²SCAN-D4": 10.67, "B2GP-PLYP-D3(BJ)": 10.93}, {"member": "e⁻ + Mo(iPrCp)H2 → MoH2⁺ (rearranged) + iPrCp + 2 e⁻", "note": "MoH2⁺ has 1 new H–H contact at a bonding distance (0.77 Å). So this value isn't comparable with an intact ion's. ", "ωB97M-V": 10.51, "PBE0-D3(BJ)": 10.48, "r²SCAN-D4": 10.54, "B2GP-PLYP-D3(BJ)": 10.64}], "agreement": {"margin": 0.05, "all methods": {"on_each_member's_sign": {"agree": 3, "disagree": 0}, "on_each_pair's_order": {"agree": 3, "disagree": 0}}, "PBE0-D3(BJ) against ωB97M-V": {"on_each_member's_sign": {"agree": 3, "disagree": 0}, "on_each_pair's_order": {"agree": 3, "disagree": 0}, "mean_difference": 0.05, "mean_absolute_difference_as_percent_of_the_mean_size": 0.7, "mean_absolute_difference_in_changes_between_members_as_percent_of_their_mean_size": 11.4}, "r²SCAN-D4 against ωB97M-V": {"on_each_member's_sign": {"agree": 3, "disagree": 0}, "on_each_pair's_order": {"agree": 3, "disagree": 0}, "mean_difference": 0.133, "mean_absolute_difference_as_percent_of_the_mean_size": 1.3, "mean_absolute_difference_in_changes_between_members_as_percent_of_their_mean_size": 19.3}, "B2GP-PLYP-D3(BJ) against ωB97M-V": {"on_each_member's_sign": {"agree": 3, "disagree": 0}, "on_each_pair's_order": {"agree": 3, "disagree": 0}, "mean_difference": 0.223, "mean_absolute_difference_as_percent_of_the_mean_size": 2.2, "mean_absolute_difference_in_changes_between_members_as_percent_of_their_mean_size": 14.3}}}, {"quantity": "the threshold at 0 K of dissociative attachment, with the electron on what remains, in eV", "methods_and_checks": ["A threshold is the least energy that an electron has to bring for the parts at rest, with no barrier or resonance calculated, and a negative one means that the step gives out energy. Single points in PySCF, in a triple-zeta basis with diffuse functions (quadruple zeta for CCSD(T)), on ωB97X-D3(BJ) structures, with a shared spin–orbit shift and, unless the value is vertical, zero-point energy. A member may never have been made. Each ion has the lowest form that any start reached. Other isomers weren't searched for, and may lie lower. Thresholds of attachment aren't checked against measurements."], "members": [{"member": "e⁻ + Mo(iPrCp) → Mo⁻ + iPrCp", "ωB97M-V": 1.67, "PBE0-D3(BJ)": 1.79, "r²SCAN-D4": 1.7, "B2GP-PLYP-D3(BJ)": 1.87}, {"member": "e⁻ + Mo(iPrCp)H → MoH⁻ + iPrCp", "note": "The methods disagree on the spin of MoH⁻: the septet is lower in PBE0-D3(BJ) and r²SCAN-D4, by up to 0.05 eV. The relaxed MoH⁻ is taken as the quintet in every method. The quintet of Mo(iPrCp)H lies too close to its triplet to be sure of its spin. Its own record has more doubts.", "ωB97M-V": 2.59, "PBE0-D3(BJ)": 2.58, "r²SCAN-D4": 2.4, "B2GP-PLYP-D3(BJ)": 2.96}, {"member": "e⁻ + Mo(iPrCp)H2 → MoH2⁻ + iPrCp", "ωB97M-V": 2.5, "PBE0-D3(BJ)": 2.38, "r²SCAN-D4": 2.24, "B2GP-PLYP-D3(BJ)": 2.74}], "agreement": {"margin": 0.05, "all methods": {"on_each_member's_sign": {"agree": 3, "disagree": 0}, "on_each_pair's_order": {"agree": 3, "disagree": 0}}, "PBE0-D3(BJ) against ωB97M-V": {"on_each_member's_sign": {"agree": 3, "disagree": 0}, "on_each_pair's_order": {"agree": 3, "disagree": 0}, "mean_difference": -0.00333, "mean_absolute_difference_as_percent_of_the_mean_size": 3.7, "mean_absolute_difference_in_changes_between_members_as_percent_of_their_mean_size": 26.1}, "r²SCAN-D4 against ωB97M-V": {"on_each_member's_sign": {"agree": 3, "disagree": 0}, "on_each_pair's_order": {"agree": 3, "disagree": 0}, "mean_difference": -0.14, "mean_absolute_difference_as_percent_of_the_mean_size": 7.1, "mean_absolute_difference_in_changes_between_members_as_percent_of_their_mean_size": 31.5}, "B2GP-PLYP-D3(BJ) against ωB97M-V": {"on_each_member's_sign": {"agree": 3, "disagree": 0}, "on_each_pair's_order": {"agree": 3, "disagree": 0}, "mean_difference": 0.27, "mean_absolute_difference_as_percent_of_the_mean_size": 12.0, "mean_absolute_difference_in_changes_between_members_as_percent_of_their_mean_size": 18.5}}}]}